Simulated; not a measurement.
{"formula": "Sr3Fe2TiO9", "space_group": "P4/mmm", "property": "electric field gradients and quadrupole couplings", "method": {"name": "r²SCAN+U (U = 2.5 eV on Fe and 1.4 eV on Ti)", "program": "dft", "known_error": "In our tests on 74 crystals, none a known magnet or with a U, 83 quadrupole couplings lay typically 10% from the measured ones, but small ones can be far off, and in four salts with nearly degenerate d orbitals Fe's Mössbauer splittings were mostly 1.6 to 3 times too large."}, "notes": ["The gradients are for atoms at rest. Vzz is the tensor's principal value of largest size. A coupling is the size of eQVzz/h, for the isotope's tabulated quadrupole moment Q (Stone, IAEA, INDC(NDS)-0833, 2021). A site's number counts its element's sites in the structure's order.", "The gradients are those of the magnetic state, whose order, uneven filling of the orbitals or slight distortion can give a site a gradient or an asymmetry that the structure's symmetry forbids. Where it makes a site's atoms differ, the largest is given. An NQR line leaves out the hyperfine field of that order, which would split it.", "The remaining notes are on the crystal's structure and ground state.", "r²SCAN+U can choose the wrong magnetic order, or give one to a crystal that really has none."], "caution": "Some of these results are doubtful; see the notes after them.", "values": {"sites": {"Sr1": {"Vzz_1e21_V_per_m2": -0.05, "asymmetry": 0.0, "isotope": "87Sr", "quadrupole_coupling_size_MHz": 0.389, "highest_NQR_line_MHz": 0.065}, "Sr2": {"Vzz_1e21_V_per_m2": 0.02}, "Fe": {"Vzz_1e21_V_per_m2": -2.18, "asymmetry": 0.0}, "Ti": {"Vzz_1e21_V_per_m2": 2.74, "asymmetry": 0.0, "Vzz_axis": "along c (towards a neighbouring O)", "isotope": "49Ti", "quadrupole_coupling_size_MHz": 16.4, "highest_NQR_line_MHz": 3.51}, "O1": {"Vzz_1e21_V_per_m2": 13.8, "asymmetry": 0.0, "isotope": "17O", "quadrupole_coupling_size_MHz": 8.57, "highest_NQR_line_MHz": 2.57}, "O2": {"Vzz_1e21_V_per_m2": 1.64, "asymmetry": 0.6, "isotope": "17O", "quadrupole_coupling_size_MHz": 1.01, "highest_NQR_line_MHz": 0.286}, "O3": {"Vzz_1e21_V_per_m2": 6.76, "asymmetry": 0.0, "isotope": "17O", "quadrupole_coupling_size_MHz": 4.18, "highest_NQR_line_MHz": 1.26}, "O4": {"Vzz_1e21_V_per_m2": 13.1, "asymmetry": 0.05, "isotope": "17O", "quadrupole_coupling_size_MHz": 8.11, "highest_NQR_line_MHz": 2.43}}}, "structure": {"cell": {"a": 3.875, "c": 11.594}, "sites": [["Sr", "1a", 0, 0, 0], ["Sr", "2g", 0, 0, 0.3294], ["Fe", "2h", 0.5, 0.5, 0.1655], ["Ti", "1d", 0.5, 0.5, 0.5], ["O", "1c", 0.5, 0.5, 0], ["O", "2e", 0, 0.5, 0.5], ["O", "2h", 0.5, 0.5, 0.3309], ["O", "4i", 0, 0.5, 0.1652]], "relaxed_in": "r²SCAN+U (U = 2.5 eV on Fe and 1.4 eV on Ti)", "starting_structure": "a calculated one, made by putting other elements into a structure from the Materials Project or the Crystallography Open Database and relaxing it with the learned potential PET-OMat"}, "ground_state": {"method": "r²SCAN+U", "program": "dft", "energy_above_hull_meV_per_atom": 5, "magnetic_order": "ferromagnetic"}, "notes_on_the_results": {"notes": ["At Sr1, Sr2, Fe, O1, O2, O3 and O4, a coarser mesh of k-points may change the gradient by up to a quarter, or by 0.04 × 10²¹ V/m² where it is small.", "At Sr2 the asymmetry comes out as 0.00, and 87Sr's coupling and highest NQR line as 0.184 and 0.031 MHz. Only Vzz is given as a value, and it shows only that the gradient is near zero, since in a metal so small a one may be mostly the k-mesh's noise.", "The remaining notes are on the crystal's structure and ground state.", "The Fe ions lie on a symmetry axis and, by a rough count from the net moment, may have their d level partly filled, and no run started from a Jahn–Teller distortion that alternates from ion to ion. So r²SCAN+U could have missed a gap that needs such a distortion, or an order of the orbitals or charges.", "The electrons with a U may settle in several states, and this is the lowest that a search found in this cell.", "The crystal comes out as a metal with its U, which suits insulators: a U favours moments, and an order of charges or orbitals that would open a gap can be missed."]}, "run_times": {"this_property": ["r²SCAN+U single point with electric field gradients, 2 runs (15 atoms, spin-polarised): 24 s (486 k-points) and 40 s (1,152 k-points) on 16 vCPUs (AMD EPYC)."]}}